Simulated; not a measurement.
{"formula": "MnPt2Au6", "space_group": "C2/m", "property": "magnetic ground state among collinear orders", "method": {"name": "r²SCAN", "program": "dft", "known_error": "On metals of V to Ni other than oxides and halides in our tests, it told rightly whether a magnet has a net moment or is an antiferromagnet in 82 of 96, made strong magnets' net moments 14% too large on average, and gave moments to 13 of 22 that have no magnetic order. Its competing phases and elements may have used any of our builds. Put on one zero, their energies agreed within 0.13 meV per atom in nine of ten, but about one magnetic run in fifty ended in another state."}, "notes": ["The moments are spins alone, and a site's is that within a sphere whose radius is about 0.4 of its atom's shortest bond.", "A label such as Au3 counts that element's sites, in the structure's order.", "The values with spin–orbit coupling rest on a further run, with no atom moved and the spins started along c. All the others leave it out.", "Plain r²SCAN's moments in the antiferromagnetic metals that we tested were about right where the measured ones are large, but 1 to 2 μB too high where those are about 2 μB or less. Plain r²SCAN also gives moments, small or large, to many metals that have no magnetic order."], "caution": "Some of these results are doubtful; see the notes after them.", "values": {"magnetic_order": "antiferromagnetic", "kind_of_order_is_decided_in_this_method": true, "net_moment_μB_per_formula_unit": 0.0, "site_moments_μB": {"Mn": [4.26, -4.26], "Pt": [0.04, -0.04], "Au3": [0.04, -0.04]}, "with_spin_orbit": {"sizes_of_spin_moments_μB": {"Mn": 4.25}}, "without_it_on_the_same_k_points": {"sizes_of_spin_moments_μB": {"Mn": 4.26}}, "list_of_orders": [{"order": "the ground state's order (spins opposed in none of the Mn–Mn pairs at 4.01 Å, all at 6.43 Å and all at 6.45 Å)", "energy_meV_per_magnetic_atom": -23}, {"order": "spins opposed in none of the Mn–Mn pairs at 4.01 Å, none at 6.43 Å and all at 6.45 Å", "energy_meV_per_magnetic_atom": -4.1}, {"order": "spins opposed in none of the Mn–Mn pairs at 4.01 Å, all at 6.43 Å and none at 6.45 Å", "energy_meV_per_magnetic_atom": -3.5}, {"order": "parallel spins", "energy_meV_per_magnetic_atom": 0}, {"order": "spins opposed in all of the Mn–Mn pairs at 4.01 Å, half at 6.43 Å and none at 6.45 Å", "energy_meV_per_magnetic_atom": 27}]}, "structure": {"cell": {"a": 12.281, "b": 3.991, "c": 6.427, "beta": 107.44}, "sites": [["Mn", "2a", 0, 0, 0], ["Pt", "4i", 0.4485, 0, 0.6732], ["Au", "4i", 0.1096, 0, 0.6689], ["Au", "4i", 0.2203, 0, 0.3327], ["Au", "4i", 0.3386, 0, 0.9972]], "relaxed_in": "r²SCAN", "starting_structure": "a calculated one from the Alexandria database"}, "ground_state": {"method": "r²SCAN", "program": "dft", "energy_above_hull_meV_per_atom": 61}, "notes_on_the_results": {"notes": ["By their coarse meshes of k-points, the list's energies can be several meV off.", "Spins are parallel out to 3.99 Å, and opposed in all of the Mn–Mn pairs at 6.43 Å and in all at 6.46 Å.", "This is the lowest state found from six collinear starts. The list's distances and energies, per Mn, are from rougher runs with fewer k-points, on the structure relaxed from parallel spins. With the two compared states relaxed and with the full k-points, this state lies 26 meV per Mn below parallel spins. The list leaves out further states, from +33 up."]}}